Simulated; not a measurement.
{"formula": "TiNiIr", "space_group": "P6_3/mmc", "property": "optical response and colour of a metal", "method": {"name": "r²SCAN", "program": "dft", "known_error": "In our tests on 21 metals, its reflectance near 633 nm missed the measured one by 4 percentage points in the median, but by 19 to 28 in copper, TiN and AuAl₂, and in an earlier test by 38 in VN."}, "notes": ["The spectrum is that of independent particles, without local fields or spin–orbit coupling. The free electrons' damping isn't calculated, but taken as 0.1 eV. The transitions between bands are smeared by 0.1 eV, and their lifetimes, which would smooth peaks and dips, are left out.", "A reflectance is a flat surface's at normal incidence, and the colour is that of its mirror reflection in daylight. They and ε are means over polarisations. The film is free-standing and has that mean ε, and the sunlight is AM1.5G. The sphere is far smaller than the wavelength, and a value for a range is a mean over photon energy.", "The lowest plasmon is taken as the first energy at which ε₁ rises through zero with an ε₂ under 2, or under 5 if that zero is sharp. The strongest peak of energy loss can lie far higher. Over 8 eV ε₁ often grazes zero, so the plasmon can be many eV wide, and another zero could have counted. Its energy hasn't been tested against measurement."], "values": {"unscreened_plasma_energy_of_free_electrons_eV": 4.24, "least_unscreened_plasma_energy_over_polarisations_eV": 3.99, "polarisation_of_plasmon_and_onset": "along c", "lowest_plasmon_eV": 8.1, "interband_onset_eV": null, "reflectance_percent": {"450 nm": 58, "550 nm": 54, "633 nm": 52, "650 nm": 53}, "permittivity_at_633_nm": {"ε1": 12, "ε2": 25}, "interband_ε2": {"0.5 eV": 46, "0.75 eV": 32, "1 eV": 16, "1.25 eV": 21, "1.5 eV": 28, "2 eV": 24, "3 eV": 29, "5 eV": 9.3}, "colour_CIELAB": {"L*": 79, "a*": -2, "b*": -4, "C*": 5}, "sunlight_absorbed_by_an_opaque_piece_percent": 43, "daylight_through_a_10_nm_film_percent": 15, "width_of_hyperbolic_range_eV": 0.0, "absorption_of_a_small_sphere_in_water_um2_per_um3": {"400 to 700 nm": 7.3, "700 to 1350 nm": 4.2}, "mean_interband_ε2_from_800_to_2500_nm": 26}, "structure": {"cell": {"a": 4.145, "c": 5.309}, "sites": [["Ti", "2c", "1/3", "2/3", 0.25], ["Ni", "2d", "1/3", "2/3", 0.75], ["Ir", "2a", 0, 0, 0]], "relaxed_in": "r²SCAN", "starting_structure": "a guess, made by putting other elements into another crystal's structure, and relaxing or resizing it with learned potentials"}, "ground_state": {"method": "r²SCAN", "program": "dft", "energy_above_hull_meV_per_atom": 0, "magnetic_order": "none"}, "notes_on_the_results": {"notes": ["The free electrons' plasma energy is 4.24 eV (4.0 across c and 4.7 along c). The plasmon is given for light polarised along c, where the crystal conducts best. That polarisation's ε₁ first rises through zero at 1.25 eV, but with an ε₂ of 17 that is too damped to count as a plasmon. The lowest zero that is sharp, or has little loss, is the plasmon at 8.10 eV.", "Up to 8 eV, the mean ε₂ of the transitions between bands has a local peak of 38 at 2.5 eV. For light polarised along c, the ε₂ of the transitions between bands is already over 1 at 0.3 eV, the lowest energy that is looked at, so no onset is given. A clear window, in which it stays under 1 just above the plasmon, is looked for only where the plasmon lies under 5 eV.", "At 633 nm, depending on the polarisation, it reflects 54% across c and 49% along c, a contrast of 5 points.", "The absorption of a small sphere of it in water has no strong, clear peak between 0.5 and 5 eV, but rises to 50 μm² per μm³ by 5 eV. The sphere's plasmon needs ε₁ near −3.5 and a small ε₂.", "From 0.90 eV to 1.25 eV, ε₁ is negative for one polarisation and positive for another, and that is the widest of several such stretches. But to count as hyperbolic it has to be larger in size than ε₂ in both, and no such range is 0.05 eV wide. Within that stretch it comes nearest at 1.03 eV, where ε is 12 + 15i across c and −15 + 20i along c."]}, "run_times": {"this_property": ["r²SCAN single point with independent-particle optics (6 atoms, 968 k-points, 56 empty bands): 26 min on 4 vCPUs (AMD EPYC)."]}}